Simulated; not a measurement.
{"formula": "FeTaSe4", "space_group": "P2/m", "property": "Bader charges", "method": {"name": "r²SCAN+rVV10, with Bader's analysis of the density", "program": "our DFT code", "known_error": "In our tests on over 100 crystals, our DFT code's and VASP's mean charges of an element differed by 0.01 e in the median, and by about 0.3 e at most, in perchlorates, where our DFT code's match a calculation with all the electrons."}, "notes": ["A Bader charge is not an oxidation state: in a salt it's usually smaller, and in an alloy it also counts how the atoms share the space.", "Our own script averages the atoms' charges, and gives any maximum of the density on a bond between two like atoms of a non-metal or metalloid to those atoms.", "Electrons between the atoms, as in an electride, count as an atom's unless the density has a maximum there.", "The values leave out spin–orbit coupling.", "The remaining notes are on the crystal's structure and ground state.", "Without a U, r²SCAN+rVV10 can turn an insulating sulfide or selenide with moments into a metal, as r²SCAN did GaV₄S₈ in our tests, though most such metals had no gap in HSE06 either.", "r²SCAN+rVV10 can give a metal moments that are too large, or that the real one lacks, and can choose the wrong order."], "caution": "The crystal's structure or ground state is in some doubt; see the notes after the results.", "structure": {"cell": {"a": 6.239, "b": 3.558, "c": 6.031, "beta": 90.39}, "sites": [["Fe", "1a", 0, 0, 0], ["Ta", "1e", 0.5, 0.5, 0], ["Se", "2m", 0.3355, 0, 0.7408], ["Se", "2n", 0.1646, 0.5, 0.2428]], "relaxed_in": "r²SCAN+rVV10", "starting_structure": "a calculated one from the Alexandria database"}, "values": {"mean_charges_e": {"Fe": 1.11, "Ta": 1.89, "Se": -0.75}, "mean_basin_volumes_Å3": {"Fe": 10.7, "Ta": 13.2, "Se": 27.5}}, "ground_state": {"method": "r²SCAN+rVV10", "program": "our DFT code", "energy_above_hull_meV_per_atom": 58, "magnetic_order": "antiferromagnetic"}, "notes_on_the_results": {"notes": ["The remaining notes are on the crystal's structure and ground state.", "The crystal's relaxation moved far from the starting structure.", "Another structure of this formula, one built by analogy with a form of TaRuTe₄, in space group Pmn2_1, lies 39 meV per atom below the crystal."]}, "run_times": {"this_property": ["Our DFT code, r²SCAN+rVV10 single point with Bader charges (12 atoms, 320 k-points, spin-polarised): 1.7 min on 16 vCPUs (Intel Xeon)."]}}